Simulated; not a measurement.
{"formula": "NiO2", "space_group": "P-3m1", "property": "point defect", "of": {"defect": "V on Ni's site"}, "method": {"name": "r²SCAN+rVV10 supercell at one k-point, searched from several starting structures in PBEsol, corrected for its size, and set against HSE06's band edges", "program": "VASP 6.6.1, with our DFT code for the band edges and the permittivity, and pydefect 0.10.1 for the correction", "known_error": "Twenty-nine levels of Ti to Cu, nearly all in tetrahedral semiconductors, were 0.2 eV from measured ones on average, but both in gaps of over 3.5 eV were 0.8 too high; formation energies were 0.5 eV off for Schottky and Frenkel pairs, nearly all in halides, and a like calculation of neutral oxygen vacancies was 0.8 eV off."}, "notes": ["Charges from +1 to −1 were calculated, in a supercell of 72 atoms whose images lie 9.6 Å apart. There, at one mean-value k-point, away from Γ, VASP relaxed 15 defect structures with PBEsol, and then, with r²SCAN+rVV10, the best at each charge that the defect held. A relaxation stops, often at its first step in the second functional, once it is predicted to gain under 4 meV more in the first or 8 meV in the second, and that gain is counted. One that runs out of steps may have up to 50 meV left. The size correction (after Kumagai and Oba) uses a static permittivity of 4.5 to 17.9 by axis.", "Where V has a partly filled d or f shell, its levels are less sure, since r²SCAN misplaces such a shell. This method has missed carriers that trap themselves on low-spin Co in its oxides, so it may miss one on Ni here, and a level near a band edge may in truth be deeper.", "Only the nearest neighbours are listed, so longer bonds may be left out. The host's Ni may turn high-spin beside a defect, which wasn't sought, so lower states may have been missed. In such a compound of Ni, HSE06's gap may be too wide as well as too narrow, and the levels' depths err with it. The edges' error also passes into the formation energies of charged states, and of those with a shallow or localised carrier.", "The remaining notes are on the crystal's structure and ground state.", "The gap in r²SCAN+rVV10 is typically 20 to 30% too narrow, by our tests."], "caution": "Some of these results are doubtful; see the notes after them.", "values": {"host_band_gap_eV": 2.48, "stable_charges": [1, 0], "further_charges_may_be_stable": true, "transition_levels": [{"charges": "+1/0", "above_valence_band_eV": 1.63, "below_conduction_band_eV": 0.85}], "formation_energy_with_fermi_level_at_valence_band_top_eV": {"+1": 0.19, "0": 1.82}, "formation_energy_with_fermi_level_in_mid_gap_eV": 1.43, "growth_for_these_energies": {"chemical_potentials_from_elements_at_0_K_eV": {"V": -8.88, "Ni": -2.81}, "in_equilibrium_with": ["the phases into which the crystal would decompose, in its place", "solid Ni₂O₃ (structure by analogy)", "solid NiV₂O₆ from the Materials Project"]}, "unpaired_electrons": {"+1": 0, "0": 1}, "capture_of_a_carrier": {"charge_before": 0, "captures": "hole", "zero_phonon_line_eV": 1.63, "relaxation_energy_eV": 0.12, "mean_phonon_energy_meV": null, "huang_rhys_factor": null, "classical_barrier_to_nonradiative_capture_eV": null, "emission_peak_if_radiative_eV": 1.52, "emission_width_at_300_K_eV": 0.18}}, "structure": {"cell": {"a": 2.772, "c": 4.335}, "sites": [["Ni", "1a", 0, 0, 0], ["O", "2d", "1/3", "2/3", 0.2168]], "relaxed_in": "r²SCAN+rVV10", "starting_structure": "a guess, made by putting other elements into another crystal's structure, and relaxing or resizing it with learned potentials"}, "ground_state": {"method": "r²SCAN+rVV10", "program": "our DFT code", "energy_above_hull_meV_per_atom": 19, "magnetic_order": "none"}, "notes_on_the_results": {"notes": ["Aligned by the mean electrostatic potential, HSE06's valence-band top lies 0.80 eV below r²SCAN+rVV10's, and its conduction-band bottom 0.49 eV above r²SCAN+rVV10's, whose gap is 1.19 eV with the supercell's settings. Unless it is said below, a deep level stays put while those edges move, so its depth changes by that edge's shift.", "It isn't clear whether one of its orbitals shifts with a band edge from r²SCAN to HSE06, which leaves its acceptor level (between 2.14 and 2.48 eV above the valence-band top) unsettled.", "At a charge of +1, it has 6 O at 1.80 to 1.98 Å, where Ni had 6 O at 1.86 Å, and lies 0.3 Å off the site. At a charge of 0, with one unpaired electron and 59% of the atoms' spin on one V and two Ni, it has 6 O at 1.86 to 1.92 Å, where Ni had 6 O at 1.86 Å. At a charge of −1, with two unpaired electrons and 46% of the atoms' spin on one V and two Ni, it has 6 O at 1.86 to 1.93 Å, where Ni had 6 O at 1.86 Å.", "By these energies the crystal can't form from O₂ at 1000 K and 1 bar (−1.10 eV for O), so, of the growths that its competing phases allow, the one that needs the least of that gas is taken, whether or not it is the best. These energies put the crystal 8 meV per atom above its competing phases of other formulas, which is within the functional's error, so it is taken as level with them, which narrows the chemical potentials' range or fixes them.", "At a charge of 0 the defect can capture a hole from the valence-band top, which frees 1.63 eV. The atoms then move, by 2.1 amu^½ Å in mass-weighted distance, and give 0.12 eV to phonons, so the emission peaks at 1.52 eV. Of that relaxation, 0.05 eV is the correction for the cell's size, mostly for the ions' polarisation beyond it. The motion and its forces are only those within the cell. They relax too little within the cell for the phonons' energy to be told from noise, but by a classical estimate the band is 0.18 eV wide at half its height at 300 K. As it came, that energy is 45 meV, for a Huang–Rhys factor of 2.6, which is only for information. The two states' parabolas cross 4.9 eV up, which is the classical barrier to capture without light. Any error in HSE06's gap passes into these energies. This isn't the light of a transition within V's own d or f shells, which wasn't calculated. With so little relaxation the barrier can't be told from noise either. In our tests in GaN, this method's emission peaks were 0.15 to 0.9 eV too low.", "The energy at a charge of −1 turns on whether one of its orbitals shifts with a band edge from r²SCAN to HSE06, so neither that nor its levels are settled. Whether a charge more negative than 0 is stable isn't known, since that turns on an energy that this method can't give.", "These numbers aren't settled, and are only for information. With the Fermi level at the valence-band top, the formation energy came out at 3.96 eV at a charge of −1. Counted from the valence-band top, the runs put the level (0/−1) at 2.14 eV.", "The remaining notes are on the crystal's structure and ground state.", "The crystal's relaxation began in space group C2/m with 3 atoms in the primitive cell, and ended within 0.03 Å of the higher symmetry of space group P-3m1."]}, "run_times": {"this_property": ["Our DFT code, r²SCAN single point, 2 runs (3 atoms): 4 s (288 k-points) and 8 s (1,296 k-points) on 4 vCPUs (AMD EPYC).", "Our DFT code, r²SCAN single point with band energies, 4 runs (3 atoms): from 4 s (288 k-points, bands at 54 k-points) to 8 s (288 k-points, bands at 518 k-points) on 4 vCPUs (AMD EPYC), summing to 23 s.", "Our DFT code, HSE06 single point with band energies (3 atoms, 600 k-points, bands at 7 k-points): 34 s on 16 vCPUs (AMD EPYC).", "Our DFT code, r²SCAN DFPT Γ-point phonons, permittivity and Born charges with their ground state (3 atoms, 726 k-points, 864-point k-mesh for the field's response in a reduced basis, 2,048-point k-mesh for the sum of the electric susceptibility): 57 s on 16 vCPUs (AMD EPYC).", "pydefect, finite-size charge corrections, 14 runs: 2 to 3 s each on 4 vCPUs (AMD EPYC), summing to 30 s.", "Its runs, timed or not, include those on the perfect crystal, and any on an element, but not those behind its hull of competing phases."]}}